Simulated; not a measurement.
{"formula": "Sc2VPt9", "space_group": "P4/mmm", "property": "orbital make-up of the electronic states", "method": {"name": "r²SCAN, with Löwdin's projections of the states", "program": "our DFT code", "known_error": "In our tests on 61 crystals, our DFT code and VASP agreed within 0.05 eV on a centre and 1 point on a share nine times in ten, but another choice of orbitals often changes a share by 10 to 60% of itself, and typically moves a centre by 0.1 eV, or by 0.3 for an early metal's d and 0.7 for a metal's p."}, "notes": ["Our DFT code projects the states on free atoms' orbitals, made orthogonal by Löwdin's method, and our own script averages over energy, so counts and shares are approximate.", "A shell's centre is the mean energy of the middle 80% of its filled states, over all its element's atoms, and its marks are the means around their 10% and 90% points. Its count includes its share of the bonds, so a formally empty shell has one too.", "Energies are from the Fermi level, and states are counted down to −12 eV, or −17 for Sc 3d and V 3d. A shell may have gaps between its marks, so its centre is a mean and needn't be a level. Weight in a distant band can pull a mark far out, and the centre too.", "Densities of states are of both spins, and are converged to about 5%, except beside narrow peaks and in dips. Those at the Fermi level are averaged over about 0.1 eV, so beside a steep edge they take in its tail.", "The rest of the states lies in shells that aren't named, such as most elements' outer s, or in no orbital, as between the atoms. Most metals' empty p shells aren't projected on, so their neighbours' counts and shares take in part of that weight.", "The d shell of Sc is wide enough to take in part of the neighbours' states, so its weight in the filled states and at the Fermi level can be too high.", "These states are calculated without spin–orbit coupling, which would split Pt 5d.", "The remaining notes are on the crystal's structure and ground state.", "r²SCAN can give a metal moments that are too large, or that the real one lacks, and can choose the wrong order."], "caution": "The crystal's structure or ground state is in some doubt; see the notes after the results.", "structure": {"cell": {"a": 3.943, "c": 11.896}, "sites": [["Sc", "2g", 0, 0, 0.3333], ["V", "1a", 0, 0, 0], ["Pt", "1c", 0.5, 0.5, 0], ["Pt", "2e", 0, 0.5, 0.5], ["Pt", "2h", 0.5, 0.5, 0.3302], ["Pt", "4i", 0, 0.5, 0.1599]], "relaxed_in": "r²SCAN", "starting_structure": "a calculated one from the Alexandria database"}, "values": {"filled_shells": {"Sc 3d": {"electrons_per_atom": 1.8, "centre_eV": -3.22, "lower_mark_eV": -6.0, "upper_mark_eV": -0.8}, "V 3d": {"electrons_per_atom": 3.7, "centre_eV": -2.29, "lower_mark_eV": -5.7, "upper_mark_eV": -0.2}, "Pt 5d": {"electrons_per_atom": 8.9, "centre_eV": -3.57, "lower_mark_eV": -5.8, "upper_mark_eV": -1.2}}, "states_at_the_fermi_level_per_eV_per_atom": 0.65, "mean_states_per_eV_per_atom_in_ranges_from_the_fermi_level": {"−1.5 to 0 eV": 0.79, "−0.3 to 0 eV": 0.83, "0 to 0.3 eV": 0.46, "0 to 1.5 eV": 0.47}, "shares_at_the_fermi_level_percent": {"Pt 5d": 76, "V 3d": 14, "Sc 3d": 3, "the rest": 8}, "states_at_the_fermi_level_per_eV_per_atom_of_its_element": {"Sc 3d": 0.12, "V 3d": 1.06, "Pt 5d": 0.65}}, "ground_state": {"method": "r²SCAN", "program": "our DFT code", "energy_above_hull_meV_per_atom": 0, "magnetic_order": "ferromagnetic", "kind_of_order_is_decided_in_this_method": false}, "notes_on_the_results": {"notes": ["Within 1.5 eV of the Fermi level the density of states, per eV and atom and averaged over about 0.1 eV, is highest (0.90) at −1.35 eV. Within 1.5 eV of the Fermi level it is lowest (0.27) at +1.00 eV.", "The remaining notes are on the crystal's structure and ground state.", "The magnetic order is undecided, since the lowest states are too close to rank with confidence."]}, "run_times": {"this_property": ["Our DFT code, r²SCAN single point with density of states (12 atoms, 243 k-points, 1,734-point k-mesh for the density of states, spin-polarised): 59 s on 16 vCPUs (AMD EPYC)."]}}